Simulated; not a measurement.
{"material": "amorphous SiO₂/largely crystalline HfO₂ with an oxide layer of La, at 3.6×10¹⁴ cations/cm²", "family": "thinner and thicker dipole layers between amorphous silica and largely crystalline hafnia", "design": {"dopant": "La", "codopant": null, "share": 50, "cations": 4}, "added_cations_1e14_per_cm2": {"La": 3.63}, "method": "Learned potentials made this structure. NEP89 quenched the two films, and PET-MAD relaxed them, and then, with every mass set to 25 u, melted the middle of the stack at 5000 K, held it at 3200 K for 4.5 ps, cooled it to 1400 K in 9 ps and then to 100 K, and relaxed it. r²SCAN at 500 eV (PAW, Γ point, dipole correction) then relaxed it for up to 12 steps, towards 0.12 eV/Å. Atoms tagged 0 stayed where the potentials put them, and those tagged 2 moved as one body. The undoped stacks' and crystalline oxides' values were calculated beforehand in the DFT code, with the same PAW files. A threshold shift is the vacuum step of a blank, which is the same stack with a layer of HfO₂, less this stack's. The blank's layer has as many cations as this one. What HSE06 adds to the blank is taken from a blank with eight. No cell was tested for whether bonds still join the silica to the hafnia.", "check_against_measurements": "At this dose the method failed its check. With La, Al and Y, mean shifts from the blank were 0.165 V off, where predicting no shift gives 0.166, though the three came out in the measured order. From the stack with no layer, which wasn't the check's zero, they were 0.05 V off. The measured values were interpolated or scaled from other doses, and the other elements and quantities are unchecked at this one. Measured with La alone, in other stacks: −55 mV for each 10¹⁴/cm² (Suarez-Segovia et al., IEEE Electron Device Letters), and −0.35 V from a cap of unknown dose (Sato et al., VLSI Symposium 2008).", "limits": "There is no silicon channel, gate metal or fixed charge, and the layer was put at the interface by hand. The potentials have no explicit long-range electrostatics. PET-MAD's energies favour large dipoles more than r²SCAN's do, so it probably exaggerates differences between layers. The slab's free faces can set its gap. The melt's height is fixed by an assumed volume for each oxide, which the added thickness mostly repeats.", "note": "This is one small glass. Its step scatters from glass to glass by 0.6 to 1.2 V, depending on the layer, so only the mean of many is a prediction. A state's shares are as the DFT code divides it among the atoms, and another division would give other shares.", "zero_of_the_shifts": "The blank only adds HfO₂ to HfO₂, which should shift nothing, yet its vacuum step lies 0.21 ± 0.05 V from that of the stack with no layer, for an unknown cause. So the zero of these shifts is unsure by about that much, and those from the blank were mostly more negative than the measured ones.", "threshold_shift_of_all_cells_V": {"mean": -0.358, "standard_error": 0.069, "cells": 128, "mean_from_the_stack_with_no_layer": -0.145}, "r2SCAN": {"vacuum_step_hafnia_less_silica_eV": -1.01, "slab_gap_eV": 4.537, "highest_filled_state_shares": {"O": 0.95, "Si": 0.0, "Hf": 0.05, "La": 0.0}, "lowest_empty_state_shares": {"O": 0.22, "Si": 0.01, "Hf": 0.18, "La": 0.58}, "threshold_shift_V": -0.628, "largest_force_left_eV_per_angstrom": 0.069, "dopants": {"La": {"effective_coordination_number": 4.82, "oxygen_bond_angstrom": 2.393, "share_of_its_oxygens_on_Si": 0.62, "share_of_its_oxygens_on_Hf": 0.5}}, "Si_O_Si_bridges": 43, "oxygens_on_one_Si": 10, "O_O_bonds": 0}, "HSE06_on_that_structure": {"vacuum_step_hafnia_less_silica_eV": -1.106, "slab_gap_eV": 5.607}, "structure_from_the_learned_potentials": {"cell_angstrom": [10.5, 10.5, 28.0], "elements": "O O Si O Si O Si O O O O Si O Si O O Si O O O O O O Si O O O O Si O O O Si Si Si O O Si O O Si O Si O O Si Si O O Si O Si Si O Si Si O O O O O O O O O O O Si O O Si Si O O Hf Hf O O O Hf Hf O O O O Hf Hf O Hf O Hf Hf O O O O O O O Hf Hf O O O O O O O O O Hf Hf O O O Hf Hf O O Hf O Hf O O O O Hf O Hf Hf O Hf Hf O O O O O Hf O Hf O O O O O La O La O La O O La", "tags": "0000110011101101010100000011000010000101101100111010111101000110010010101112212211121221222121112122111121111221121212222122211122211222121212211111111111", "positions_angstrom": [[2.664, 7.051, 7.497], [5.564, 3.476, 7.969], [6.219, 0.589, 6.999], [2.446, 10.055, 8.909], [5.397, 2.033, 13.758], [8.059, 10.369, 10.388], [6.163, 3.412, 6.468], [1.375, 8.033, 5.464], [6.136, 6.22, 14.541], [5.125, 8.772, 11.482], [0.103, 10.38, 9.878], [8.824, 4.387, 7.286], [6.57, 6.764, 10.13], [5.274, 2.382, 11.37], [7.292, 1.156, 8.111], [0.191, 6.639, 12.449], [5.41, 6.345, 5.975], [3.973, 7.07, 9.863], [6.736, 7.254, 5.665], [9.698, 8.965, 11.91], [0.376, 8.959, 7.716], [8.032, 5.595, 7.966], [9.531, 3.603, 8.526], [0.558, 3.048, 8.548], [3.46, 4.846, 8.547], [6.916, 9.828, 6.264], [4.29, 1.641, 12.511], [5.926, 1.327, 10.354], [0.179, 8.973, 6.118], [4.008, 6.889, 5.281], [3.392, 2.081, 8.569], [5.607, 4.732, 5.651], [3.745, 4.158, 15.392], [7.649, 8.38, 6.456], [3.836, 6.4, 8.424], [9.908, 4.815, 6.146], [5.872, 1.86, 6.002], [9.53, 10.349, 11.06], [5.21, 6.528, 7.573], [1.11, 8.043, 10.155], [9.745, 2.664, 11.157], [7.77, 8.082, 8.067], [5.201, 7.293, 10.912], [9.04, 6.674, 10.144], [9.162, 8.438, 5.819], [3.307, 0.58, 7.946], [7.873, 6.803, 9.063], [9.841, 1.194, 11.934], [1.116, 7.252, 15.48], [0.934, 4.253, 6.04], [4.86, 3.12, 14.792], [4.21, 3.451, 8.832], [7.426, 1.213, 9.733], [4.155, 7.898, 14.161], [1.034, 9.306, 9.129], [4.73, 6.471, 13.794], [0.987, 2.714, 5.419], [4.564, 3.488, 10.448], [1.383, 4.032, 7.57], [1.86, 5.415, 5.407], [4.829, 0.07, 7.695], [0.607, 2.831, 10.177], [8.322, 2.438, 10.316], [2.594, 0.757, 6.491], [7.766, 3.491, 6.487], [9.592, 3.9, 12.165], [0.278, 0.039, 5.611], [2.464, 6.873, 5.877], [5.08, 6.243, 12.187], [0.528, 1.597, 7.8], [0.622, 8.007, 11.712], [1.073, 1.298, 6.27], [4.543, 4.602, 16.754], [5.211, 1.66, 17.106], [8.929, 5.218, 18.346], [2.625, 8.748, 22.299], [1.155, 8.751, 20.905], [10.356, 1.864, 17.046], [9.126, 8.759, 20.698], [2.627, 1.746, 22.298], [8.966, 8.817, 18.6], [10.291, 0.056, 19.02], [8.052, 7.18, 17.874], [1.48, 10.499, 22.719], [10.33, 3.525, 19.048], [2.626, 5.244, 22.296], [0.043, 3.497, 21.183], [8.899, 6.59, 14.578], [7.88, 5.249, 22.283], [3.924, 6.996, 22.668], [5.289, 6.998, 21.193], [3.948, 1.844, 18.634], [3.923, 10.497, 22.674], [5.188, 3.539, 19.022], [10.33, 6.953, 18.989], [5.829, 0.678, 14.476], [9.126, 1.748, 20.701], [2.737, 7.103, 18.907], [1.158, 5.246, 20.9], [5.287, 10.498, 21.195], [3.707, 5.329, 18.614], [10.171, 4.868, 16.824], [4.73, 0.01, 19.155], [2.668, 3.561, 18.916], [3.872, 8.752, 20.713], [7.42, 5.082, 16.788], [2.068, 5.418, 17.308], [2.368, 9.126, 17.6], [7.659, 1.907, 16.734], [6.402, 8.749, 20.899], [5.29, 3.497, 21.192], [1.219, 3.456, 17.516], [6.303, 2.838, 12.593], [6.404, 1.746, 20.906], [7.828, 3.491, 18.747], [0.045, 6.998, 21.181], [4.163, 8.641, 18.539], [9.177, 7.001, 22.651], [6.733, 10.496, 22.717], [7.879, 8.749, 22.284], [9.13, 5.25, 20.698], [7.437, 6.979, 15.847], [1.479, 3.498, 22.719], [9.175, 0.001, 22.661], [3.876, 1.745, 20.712], [1.065, 10.435, 15.191], [1.014, 0.111, 17.112], [5.33, 9.058, 16.952], [7.881, 1.747, 22.288], [0.041, 0.001, 21.186], [3.924, 3.494, 22.668], [6.536, 0.035, 16.438], [8.93, 1.739, 18.439], [6.404, 5.249, 20.898], [6.734, 3.502, 22.714], [1.482, 6.995, 22.714], [7.742, 9.034, 15.596], [9.174, 3.5, 22.654], [1.273, 7.305, 17.538], [3.876, 5.244, 20.712], [6.396, 3.405, 17.3], [1.158, 1.749, 20.904], [6.735, 7.0, 22.712], [7.768, 10.378, 18.221], [3.598, 5.352, 14.275], [2.245, 3.565, 15.539], [0.66, 5.344, 14.618], [10.258, 8.848, 17.067], [3.713, 9.674, 13.027], [1.636, 8.831, 12.64], [10.154, 8.888, 14.563], [5.169, 6.896, 19.029], [2.34, 1.536, 17.539], [8.41, 5.866, 12.144]]}, "structure_after_r2SCAN": {"cell_angstrom": [10.5, 10.5, 28.0], "elements": "O O Si O Si O Si O O O O Si O Si O O Si O O O O O O Si O O O O Si O O O Si Si Si O O Si O O Si O Si O O Si Si O O Si O Si Si O Si Si O O O O O O O O O O O Si O O Si Si O O Hf Hf O O O Hf Hf O O O O Hf Hf O Hf O Hf Hf O O O O O O O Hf Hf O O O O O O O O O Hf Hf O O O Hf Hf O O Hf O Hf O O O O Hf O Hf Hf O Hf Hf O O O O O Hf O Hf O O O O O La O La O La O O La", "tags": "0000110011101101010100000011000010000101101100111010111101000110010010101112212211121221222121112122111121111221121212222122211122211222121212211111111111", "positions_angstrom": [[2.664, 7.051, 7.497], [5.564, 3.476, 7.969], [6.219, 0.589, 6.999], [2.446, 10.055, 8.909], [5.94, 2.029, 13.61], [8.103, 10.295, 10.406], [6.163, 3.412, 6.468], [1.375, 8.033, 5.464], [6.608, 6.43, 14.324], [5.074, 8.912, 11.372], [0.145, 10.341, 9.888], [8.824, 4.387, 7.286], [6.544, 6.876, 10.014], [5.417, 2.386, 11.302], [7.292, 1.156, 8.111], [0.406, 6.536, 12.312], [5.41, 6.345, 5.975], [3.963, 7.07, 9.862], [6.736, 7.254, 5.665], [9.832, 8.871, 11.867], [0.376, 8.959, 7.716], [8.032, 5.595, 7.966], [9.531, 3.603, 8.526], [0.558, 3.048, 8.548], [3.46, 4.846, 8.547], [6.916, 9.828, 6.264], [4.627, 1.643, 12.582], [5.972, 1.294, 10.281], [0.179, 8.973, 6.118], [4.008, 6.889, 5.281], [3.392, 2.081, 8.569], [5.607, 4.732, 5.651], [4.351, 4.179, 15.189], [7.649, 8.38, 6.456], [3.836, 6.4, 8.424], [9.908, 4.815, 6.146], [5.872, 1.86, 6.002], [9.581, 10.283, 11.071], [5.21, 6.528, 7.573], [1.13, 7.936, 9.985], [9.795, 2.611, 11.172], [7.77, 8.082, 8.067], [5.234, 7.434, 10.828], [9.017, 6.655, 10.176], [9.162, 8.438, 5.819], [3.307, 0.58, 7.946], [7.88, 6.808, 9.063], [9.906, 1.129, 11.946], [1.645, 7.075, 15.181], [0.934, 4.253, 6.04], [5.524, 3.176, 14.64], [4.21, 3.451, 8.832], [7.489, 1.142, 9.722], [4.493, 8.017, 14.183], [1.057, 9.288, 9.101], [5.116, 6.641, 13.72], [0.987, 2.714, 5.419], [4.586, 3.459, 10.447], [1.383, 4.032, 7.57], [1.86, 5.415, 5.407], [4.829, 0.07, 7.695], [0.642, 2.817, 10.174], [8.42, 2.342, 10.284], [2.594, 0.757, 6.491], [7.766, 3.491, 6.487], [9.656, 3.843, 12.19], [0.278, 0.039, 5.611], [2.464, 6.873, 5.877], [5.3, 6.404, 12.113], [0.528, 1.597, 7.8], [0.743, 7.902, 11.548], [1.073, 1.298, 6.27], [5.194, 4.624, 16.523], [5.944, 1.646, 16.807], [9.624, 5.231, 18.032], [3.428, 8.701, 21.972], [1.957, 8.704, 20.579], [11.112, 1.779, 16.702], [9.928, 8.712, 20.372], [3.43, 1.699, 21.972], [9.756, 8.841, 18.313], [11.103, 0.022, 18.704], [8.782, 7.217, 17.657], [2.282, 10.452, 22.393], [11.072, 3.441, 18.741], [3.429, 5.197, 21.97], [0.846, 3.45, 20.857], [9.277, 6.685, 14.482], [8.682, 5.203, 21.956], [4.727, 6.95, 22.342], [6.092, 6.952, 20.867], [4.698, 1.803, 18.333], [4.726, 10.45, 22.347], [5.943, 3.49, 18.714], [11.103, 6.924, 18.648], [6.559, 0.739, 14.293], [9.929, 1.702, 20.374], [3.493, 7.099, 18.574], [1.96, 5.2, 20.574], [6.09, 10.451, 20.869], [4.394, 5.289, 18.342], [10.786, 4.722, 16.513], [5.538, -0.058, 18.777], [3.41, 3.488, 18.627], [4.674, 8.705, 20.386], [8.004, 5.174, 16.565], [2.71, 5.353, 17.089], [3.206, 9.08, 17.181], [8.404, 1.897, 16.436], [7.204, 8.703, 20.573], [6.093, 3.451, 20.866], [1.953, 3.382, 17.23], [6.615, 2.878, 12.335], [7.206, 1.7, 20.58], [8.578, 3.481, 18.417], [0.847, 6.952, 20.855], [4.95, 8.57, 18.206], [9.979, 6.955, 22.325], [7.536, 10.45, 22.391], [8.681, 8.703, 21.958], [9.932, 5.204, 20.372], [7.816, 7.182, 15.793], [2.282, 3.452, 22.393], [9.977, -0.046, 22.335], [4.678, 1.698, 20.386], [1.916, 10.307, 14.82], [1.819, 0.058, 16.742], [6.31, 8.765, 16.653], [8.684, 1.7, 21.962], [0.844, -0.046, 20.859], [4.726, 3.447, 22.342], [7.285, 0.075, 16.222], [9.711, 1.739, 18.129], [7.206, 5.203, 20.572], [7.537, 3.455, 22.388], [2.284, 6.949, 22.388], [8.51, 9.165, 15.379], [9.977, 3.453, 22.328], [2.023, 7.278, 17.19], [4.678, 5.198, 20.386], [7.122, 3.416, 17.0], [1.96, 1.703, 20.577], [7.538, 6.954, 22.386], [8.537, 10.397, 17.981], [4.113, 5.41, 14.165], [2.885, 3.498, 15.281], [1.05, 5.19, 14.318], [11.046, 8.844, 16.772], [3.732, 9.77, 13.098], [1.82, 8.733, 12.398], [10.657, 8.773, 14.37], [5.925, 6.825, 18.708], [3.108, 1.483, 17.222], [8.487, 5.894, 12.247]]}, "run_times": ["melt and quench of 2 cells with the learned potential PET-MAD, 64 runs (154 atoms): 1,943 to 4,357 s each on 4 vCPUs (AMD EPYC, Intel Xeon).", "r²SCAN relaxation, 128 runs (154 atoms): 103 to 865 s each on 16 vCPUs (AMD EPYC, Intel Xeon).", "HSE06 single point, 4 runs (154 atoms): 361 to 417 s each on 16 vCPUs (AMD EPYC)."]}